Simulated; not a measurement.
{"material": "amorphous In₄₈Sn₃₄Si₁₈ oxide", "family": "amorphous oxide semiconductors", "design": {"base": "In", "second": "Sn", "second_percent": 34, "third": "Si", "third_percent": 18, "fourth": null, "fourth_percent": 0}, "nominal_atomic_percent": {"In": 17.39, "O": 63.77, "Si": 6.52, "Sn": 12.32}, "method": "The learned potential PET-MAD-S 1.6 cooled 6 melts of about 101 atoms (starting temperature 3500 to 4000 K) at 76 to 87 K/ps, with its pressure corrected to DFT's, to 45% of their starting temperature, and then to 300 K in a few ps. r²SCAN+rVV10 then relaxed each glass's atoms and volume at 0 K. Springs kept the hot anions from pairing. So fast a quench leaves more disorder than a real glass has, and the composition may really crystallise or unmix. VASP then calculated the cells in r²SCAN+rVV10 at one k-point, without spin. A cell counts as relaxed if no force is over 0.15 eV/Å. A learned potential proposes how the ions follow a strain or a field, and directions in which it slides are pinned. That can leave one cell's modulus a fifth too high. The moduli are Voigt's averages, an upper bound. Neighbours are counted within 1.32 times the cation's usual distance to its three nearest anions, and their means are over the cations. The mean bond length averages each kind of bond's median. The formation energy is from the elements' crystals and molecules, whose runs had their own cutoff and k-meshes, with no correction. The electrons' responses are plain r²SCAN's. ε∞ is from our DFT code, by perturbation theory on a 3×3×3 mesh, with the cells as VASP had relaxed them. The ions' part of κ is VASP's, with Born charges from a finite field at one k-point. The spectrum is VASP's, of independent electrons on a 3×3×3 mesh, with the empty bands raised by HSE06's shift. Tauc's line is fitted where α is 30,000 to 200,000 per cm, and no gap is given where it ends well below the cells' lowest transitions. The index is at 633 nm, from our DFT code's ε∞, with that spectrum's dispersion.", "check_against_measurements": {"summary": "Against measurements on dense films and bulk glasses of oxides and oxynitrides, this method's mean error, and its root-mean-square error in a change, were: density 1% low and 5% (45 cases); Young's modulus 18% low and 21% (29 cases); index 1% high and 3% (34 cases); dielectric constant κ 3% low and 37% (76 cases); Tauc gap 13% low and 23% (31 cases, and 1 with no value). Over amorphous materials of all sorts, they were 1% high and 2% for 50 bond lengths, and 1% high and 13% for 53 coordination numbers. No formation energy or thermal conductivity was compared. Those cases had ε∞ from VASP's finite field at one k-point, so the index and κ with our DFT code's ε∞ haven't been compared with measurements.", "properties": {"density": {"bar": "met", "least_change_taken_as_resolved": "12%"}, "Young's modulus": {"bar": "missed, with an error in a change of 21% (23% among films), against a bar of 11% and 64% for predicting no change", "least_change_taken_as_resolved": "26%"}, "refractive index": {"bar": "missed, with an error in a change of 4.1% among films, against a bar of 3.5% and 19% for predicting no change", "least_change_taken_as_resolved": "7%"}, "dielectric constant κ": {"bar": "missed, with an error in a change of 37% (45% among films), against a bar of 15% and 90% for predicting no change", "least_change_taken_as_resolved": "57%"}, "mean bond length": {"bar": "missed, with an error in a change of 2.7% among films, against a bar of 2% and 22% for predicting no change", "least_change_taken_as_resolved": "4%"}, "mean coordination number": {"bar": "missed, with an error in a change of 13% (15% among films), against a bar of 10% and 69% for predicting no change", "least_change_taken_as_resolved": "17%"}}}, "density_g_per_cm3": {"mean": 5.979, "standard_error": 0.037, "cells": 6}, "youngs_modulus_gpa": {"mean": 105.533, "standard_error": 3.494, "cells": 6}, "refractive_index": {"mean": 2.013, "standard_error": 0.009, "cells": 4}, "static_dielectric_constant": {"mean": 13.22, "standard_error": 0.302, "cells": 4}, "mean_coordination": {"mean": 5.423, "standard_error": 0.016, "cells": 6}, "mean_bond_length_angstrom": {"mean": 2.053, "standard_error": 0.004, "cells": 6}, "formation_energy_ev_per_atom": {"mean": -1.991, "standard_error": 0.01, "cells": 6}, "reuss_lower_bound_on_youngs_modulus_gpa": 92.353, "neighbours": {"In": {"O": {"number": 5.67, "median_distance_angstrom": 2.163}}, "O": {"In": {"number": 1.553, "median_distance_angstrom": 2.163}, "Si": {"number": 0.408, "median_distance_angstrom": 1.632}, "Sn": {"number": 1.121, "median_distance_angstrom": 2.053}}, "Si": {"O": {"number": 4.051, "median_distance_angstrom": 1.632}}, "Sn": {"O": {"number": 5.787, "median_distance_angstrom": 2.053}}}, "notes_on_the_results": {"remarks": ["HSE06's highest filled and lowest empty levels at Γ, which may be a defect's, lie 2.71, 2.48, 2.71, 2.86 eV apart in the cells. It puts the six levels on each side of the gap 1.13 eV further apart, on average, than r²SCAN does.", "No Tauc gap is given, since the fitted line ends below the cells' lowest transitions.", "The cells' own indices are 2.016, 2.038, 1.997, 2.000, and those cells' mean density is 5.950 g/cm³."]}, "run_times": ["r²SCAN response to a field in our DFT code, 4 runs (97 to 102 atoms): 27 to 30 s each on one H100."]}